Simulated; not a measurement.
{"formula": "Ba2VF6", "space_group": "P2_1/c", "property": "magnetic ordering temperature, exchange couplings and magnons", "method": {"name": "r²SCAN+U (U = 1 eV on V) fit to collinear orders' energies, with a classical Monte Carlo", "program": "The DFT code and UppASD 6.0.2", "known_error": "On oxides and fluorides with a U it was mostly too low, and came within a quarter of the measured ordering temperature for 7 of 9 in our first test but only 1 of 11 in a second, where it gave 0.1 to 2 times the measured one, and it was far too high for a ferromagnetic iodide."}, "notes": ["These values belong to the calculated collinear order, which may well not be the real one, and another order would have others.", "The couplings are from the energies of collinear orders, with the relaxed crystal held. 18 runs were made, in cells of up to 36 atoms. The k-meshes have 18 to 36 points.", "The model leaves out anisotropy, which can hold a collinear order against a small gain.", "The Curie–Weiss temperature is much rougher than an ordering temperature, and can have the wrong sign where couplings compete.", "A coupling's neighbours are the number of such pairs that an atom of its first site has, on average.", "With the same couplings, quantum spins S would have mean-field and Curie–Weiss temperatures (S + 1)/S times as large as these classical ones.", "With a U the couplings and magnons may still be too strong. Classical spins order too low, which can hide that in the temperature.", "The remaining notes are on the crystal's structure and ground state.", "In our tests on five chlorides and bromides, the gap in r²SCAN with a U was up to 1.5 eV too narrow. We have tested no fluoride, whose gap may be several eV too narrow.", "r²SCAN+U can choose the wrong magnetic order, or give one to a crystal that really has none."], "caution": "Some of these results are doubtful; see the notes after them.", "structure": {"cell": {"a": 5.43, "b": 7.008, "c": 9.361, "beta": 120.17}, "sites": [["Ba", "4e", 0.2866, 0.0984, 0.7338], ["V", "2a", 0, 0, 0], ["F", "4e", 0.1573, 0.0388, 0.249], ["F", "4e", 0.1889, 0.7289, 0.0596], ["F", "4e", 0.36, 0.1458, 0.0408]], "relaxed_in": "r²SCAN+U (U = 1 eV on V)", "starting_structure": "a calculated one from the Alexandria database"}, "values": {"curie_temperature_K": null, "mean_field_temperature_K": null, "curie_weiss_temperature_K": -1.0, "model_keeps_the_order": false, "magnon_bandwidth_meV": null, "mean_spins_with_what_they_induce_μB": {"V": 3.0}, "chief_couplings": [{"pair": "V–V", "distance_Å": 5.43, "neighbours": 2, "J_meV": -0.12}, {"pair": "V–V", "distance_Å": 5.85, "neighbours": 4, "J_meV": 0.02}, {"pair": "V–V", "distance_Å": 6.17, "neighbours": 4, "J_meV": -0.01}, {"pair": "V–V", "distance_Å": 7.01, "neighbours": 2, "J_meV": -0.02}, {"pair": "V–V", "distance_Å": 8.13, "neighbours": 2, "J_meV": 0.0}]}, "ground_state": {"method": "r²SCAN+U", "program": "dft", "energy_above_hull_meV_per_atom": 37, "magnetic_order": "ferromagnetic", "kind_of_order_is_decided_in_this_method": false}, "notes_on_the_results": {"notes": ["They are fitted to E = −Σ J e·e over pairs of unit vectors, so a positive J favours parallel spins. There are 7 couplings, out to 9.4 Å, which take in those of longer bonds. Of the couplings, 2 are too small to tell from none, and taken as none. The fit has no separate term for one bond within that reach. The fit misses the energies by 0.00 meV per spin, where those energies span 0.30 meV per spin. One of the orders lies 0.28 meV per spin below the calculated order.", "All of one atom's couplings add up to: V −0.26 meV.", "Cooled in UppASD, the model ends in a spiral with a period of about 8.7 Å, 0.29 meV per spin below this order. In that state the V–V pairs at 5.43 Å that are parallel in this order have a mean cosine of −1.00, and the V–V pairs at 6.17 Å that are parallel in this order have a mean cosine of −0.59.", "In a classical Monte Carlo (UppASD) the cooled state orders at 0.58 K, against 1.2 K in mean field. Since that state isn't the collinear order that was calculated, neither of its temperatures is given as a value.", "The remaining notes are on the crystal's structure and ground state.", "The magnetic order is undecided, since the lowest states are too close to rank with confidence.", "The gap depends on the order: in r²SCAN+U and on the same k-points, another state, with opposed spins and no net moment, has a gap that is 0.09 eV wider."]}, "run_times": {"this_property": ["r²SCAN+U single point, 17 runs (spin-polarised): from 10 s (18 atoms, 36 k-points) to 25 s (36 atoms, 24 k-points) on 16 vCPUs (AMD EPYC), summing to 5.0 min.", "r²SCAN+U single point (18 atoms, 36 k-points, spin-polarised): 23 s on 4 vCPUs (AMD EPYC).", "UppASD, classical Heisenberg Monte Carlo temperature scan with the model's ground state (2 spins and 14 couplings per cell, supercells of some thousands of spins): 24 s on 16 vCPUs (Intel Xeon).", "Together these used 88 vCPU-minutes."]}}